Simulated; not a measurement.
{"formula": "Ba2AgSn7", "space_group": "P-4m2", "property": "Bader charges", "method": {"name": "r²SCAN, with Bader's analysis of the density", "program": "our DFT code", "known_error": "In our tests on over 100 crystals, our DFT code's and VASP's mean charges of an element differed by 0.01 e in the median, and by about 0.3 e at most, in perchlorates, where our DFT code's match a calculation with all the electrons."}, "notes": ["Sites are numbered by element in the order of the structure's list, and are given only where an element's atoms differ by 0.05 e or more.", "A Bader charge is not an oxidation state: in a salt it's usually smaller, and in an alloy it also counts how the atoms share the space.", "Our own script averages the atoms' charges, and gives any maximum of the density on a bond between two like atoms of a non-metal or metalloid to those atoms.", "Electrons between the atoms, as in an electride, count as an atom's unless the density has a maximum there.", "The values leave out spin–orbit coupling.", "The remaining notes are on the crystal's structure and ground state.", "r²SCAN puts grey tin, the reference for Sn, about 0.1 eV per atom too far below white tin, the metal (against the real difference in Mehl et al., arXiv:2010.07168). So a metal's formation energy can be about 0.1 eV too high for each Sn atom, as our fit to measured intermetallics also finds, with a wide scatter. That changes its energy above the hull only where elemental Sn is a competing phase."], "caution": "The crystal's structure or ground state is in some doubt; see the notes after the results.", "structure": {"cell": {"a": 5.43, "c": 10.64}, "sites": [["Ba", "2g", 0, 0.5, 0.2407], ["Ag", "1a", 0, 0, 0], ["Sn", "1b", 0.5, 0.5, 0], ["Sn", "1c", 0.5, 0.5, 0.5], ["Sn", "1d", 0, 0, 0.5], ["Sn", "2g", 0, 0.5, 0.6142], ["Sn", "2g", 0, 0.5, 0.8849]], "relaxed_in": "r²SCAN", "starting_structure": "a calculated one from the Alexandria database"}, "values": {"mean_charges_e": {"Ba": 1.32, "Ag": -0.42, "Sn": -0.32}, "charges_of_unlike_sites_e": {"Sn1": -0.34, "Sn2": -0.36, "Sn3": -0.37, "Sn4": -0.25, "Sn5": -0.33}, "mean_basin_volumes_Å3": {"Ba": 30.5, "Ag": 27.6, "Sn": 32.2}}, "ground_state": {"method": "r²SCAN", "program": "our DFT code", "energy_above_hull_meV_per_atom": 101, "magnetic_order": "none"}, "notes_on_the_results": {"notes": ["The remaining notes are on the crystal's structure and ground state.", "The crystal's relaxation moved far from the starting structure."]}, "run_times": {"this_property": ["Our DFT code, r²SCAN single point with Bader charges (10 atoms, 294 k-points): 65 s on 4 vCPUs (Intel Xeon)."]}}